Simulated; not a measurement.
{"formula": "BaCu2Se2", "space_group": "Fddd", "property": "Bader charges", "method": {"name": "r²SCAN, with Bader's analysis of the density", "program": "our DFT code", "known_error": "In our tests on over 100 crystals, our DFT code's and VASP's mean charges of an element differed by 0.01 e in the median, and by about 0.3 e at most, in perchlorates, where our DFT code's match a calculation with all the electrons."}, "notes": ["A Bader charge is not an oxidation state: in a salt it's usually smaller, and in an alloy it also counts how the atoms share the space.", "Our own script averages the atoms' charges, and gives any maximum of the density on a bond between two like atoms of a non-metal or metalloid to those atoms.", "The remaining notes are on the crystal's structure and ground state.", "r²SCAN puts Cu's and Ag's filled d levels too high, so such a compound's gap is typically 0.6 to 1.1 eV too narrow, and can close."], "values": {"mean_charges_e": {"Ba": 1.42, "Cu": 0.32, "Se": -1.04}, "mean_basin_volumes_Å3": {"Ba": 27.6, "Cu": 14.7, "Se": 28.3}}, "structure": {"origin_choice": 2, "cell": {"a": 7.817, "b": 10.705, "c": 10.86}, "sites": [["Ba", "8a", 0.125, 0.125, 0.125], ["Cu", "16f", 0.125, 0.5078, 0.125], ["Se", "16g", 0.125, 0.125, 0.4251]], "relaxed_in": "r²SCAN", "starting_structure": "a calculated one from the Alexandria database"}, "ground_state": {"method": "r²SCAN", "program": "our DFT code", "energy_above_hull_meV_per_atom": 62, "magnetic_order": "none"}, "notes_on_the_results": {"notes": ["The remaining notes are on the crystal's structure and ground state.", "Another structure of this formula, a measured one (COD 1521194) in space group Pnma, lies 61 meV per atom below the crystal."]}, "run_times": {"this_property": ["Our DFT code, r²SCAN single point with Bader charges (10 atoms, 192 k-points): 31 s on 4 vCPUs (Intel Xeon)."]}}